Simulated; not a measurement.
{"formula": "C14H9Fe2O7PS2", "space_group": "P-1", "property": "relaxed structure and formation energy", "method": {"name": "r²SCAN+rVV10", "program": "dft", "known_error": "On molecular and organic crystals with hydrogen in our tests, none with a Hubbard U, it put 14 formation energies 0.1 eV per atom below their measured enthalpies, and made volumes 5% too small, on average. Its competing phases and elements may have used any of our builds. Put on one zero, their energies agreed within 0.13 meV per atom in nine of ten, but about one magnetic run in fifty ended in another state."}, "notes": ["The hull is built from a list of measured and predicted phases of these elements, in the same method. Most of those were relaxed by a learned potential and then loosely by DFT, which in a few left the potential's cell as it was.", "In our tests the cohesive energies of 22 transition metals missed by 0.4 eV per atom on average, and a compound carries its elements' errors in proportion.", "The formation energy leaves out zero-point energy, which matters with so much hydrogen.", "The cohesive energy is relative to free atoms, and not to free molecules.", "An organic compound can lie far above the hull and still keep, since its bonds change only over high barriers.", "The groups are judged by their atoms' distances, and leave out bonds to metals.", "A label such as Fe1 counts that element's sites, in the structure's order.", "Our list of phases has no other structure of this formula, so none was compared.", "In a crystal of molecules, the gap in r²SCAN+rVV10 was typically 35 to 45% narrower than by G₀W₀ in our tests."], "structure": {"cell": {"a": 7.186, "b": 9.108, "c": 13.378, "alpha": 101.8, "beta": 89.4, "gamma": 95.01}, "sites": [["Fe", "2i", 0.1205, 0.2087, 0.1453], ["Fe", "2i", 0.1598, 0.4877, 0.2122], ["H", "2i", 0.0144, 0.161, 0.3892], ["H", "2i", 0.0709, 0.6678, 0.5451], ["H", "2i", 0.2632, 0.0287, 0.4363], ["H", "2i", 0.305, 0.8776, 0.5632], ["H", "2i", 0.3198, 0.4324, 0.6697], ["H", "2i", 0.3458, 0.0006, 0.7476], ["H", "2i", 0.353, 0.2761, 0.7992], ["H", "2i", 0.4208, 0.167, 0.3383], ["H", "2i", 0.4424, 0.6585, 0.6238], ["C", "2i", 0.0288, 0.4665, 0.8552], ["C", "2i", 0.0305, 0.2834, 0.3987], ["C", "2i", 0.0929, 0.8091, 0.9228], ["C", "2i", 0.1208, 0.0291, 0.1753], ["C", "2i", 0.1834, 0.648, 0.3133], ["C", "2i", 0.2466, 0.1742, 0.0294], ["C", "2i", 0.2837, 0.0852, 0.5154], ["C", "2i", 0.2902, 0.2419, 0.5444], ["C", "2i", 0.3059, -0.0015, 0.5878], ["C", "2i", 0.3128, 0.5607, 0.1266], ["C", "2i", 0.3161, 0.3109, 0.6471], ["C", "2i", 0.3308, 0.0676, 0.6902], ["C", "2i", 0.3353, 0.2234, 0.7196], ["C", "2i", 0.4192, 0.289, 0.3495], ["P", "2i", 0.2591, 0.3543, 0.4505], ["O", "2i", 0.1443, 0.4382, 0.905], ["O", "2i", 0.121, 0.913, 0.1963], ["O", "2i", 0.1918, 0.7563, 0.3746], ["O", "2i", 0.2317, 0.8177, 0.9658], ["O", "2i", 0.2782, 0.5198, 0.4911], ["O", "2i", 0.3212, 0.1459, 0.9527], ["O", "2i", 0.4104, 0.6089, 0.071], ["S", "2i", 0.0398, 0.6714, 0.7206], ["S", "2i", 0.382, 0.3319, 0.2245]], "relaxed_in": "r²SCAN+rVV10", "before_relaxation": {"source": "a measured one from the Crystallography Open Database", "space_group": "P-1", "cell": {"a": 7.32, "b": 9.239, "c": 13.561, "alpha": 101.28, "beta": 90.19, "gamma": 93.73}, "sites": [["Fe", "2i", 0.1354, 0.2128, 0.1501], ["Fe", "2i", 0.1637, 0.4878, 0.2149], ["H", "2i", 0.0261, 0.1764, 0.3896], ["H", "2i", 0.0592, 0.677, 0.5526], ["H", "2i", 0.263, 0.0416, 0.4481], ["H", "2i", 0.2949, 0.8964, 0.5702], ["H", "2i", 0.3198, 0.4125, 0.6649], ["H", "2i", 0.344, 0.0109, 0.7387], ["H", "2i", 0.3525, 0.2678, 0.7858], ["H", "2i", 0.4214, 0.1837, 0.3478], ["H", "2i", 0.4583, 0.6645, 0.6181], ["C", "2i", 0.0258, 0.4651, 0.8531], ["C", "2i", 0.0339, 0.2855, 0.3977], ["C", "2i", 0.0734, 0.8092, 0.923], ["C", "2i", 0.139, 0.0315, 0.1817], ["C", "2i", 0.1847, 0.6501, 0.3168], ["C", "2i", 0.2675, 0.1779, 0.0367], ["C", "2i", 0.2809, 0.0877, 0.5168], ["C", "2i", 0.2871, 0.2411, 0.5447], ["C", "2i", 0.3006, 0.0012, 0.5892], ["C", "2i", 0.3126, 0.5589, 0.1287], ["C", "2i", 0.3147, 0.3077, 0.6454], ["C", "2i", 0.3287, 0.0692, 0.6892], ["C", "2i", 0.3347, 0.2219, 0.7171], ["C", "2i", 0.4192, 0.2925, 0.3562], ["P", "2i", 0.2552, 0.3535, 0.4514], ["O", "2i", 0.1418, 0.4363, 0.9015], ["O", "2i", 0.1425, 0.9196, 0.2039], ["O", "2i", 0.1941, 0.7541, 0.3765], ["O", "2i", 0.2065, 0.8201, 0.9689], ["O", "2i", 0.2705, 0.5149, 0.4928], ["O", "2i", 0.345, 0.1502, 0.9632], ["O", "2i", 0.4062, 0.6046, 0.073], ["S", "2i", 0.0309, 0.67, 0.7223], ["S", "2i", 0.3862, 0.3359, 0.2316]]}}, "values": {"formation_energy_eV_per_atom": -0.4, "energy_above_hull_meV_per_atom": 326, "cohesive_energy_eV_per_atom": 5.21, "band_gap_eV": 2.75, "gap_is_direct": false, "least_direct_gap_eV": 2.78, "density_g_per_cm3": 1.93, "volume_Å3_per_atom": 12.2, "magnetic_order": "none", "covalent_groups_of_non_metals_per_formula_unit": {"C8H9OPS2": 1, "CO": 6}, "dimensions_of_bonding": 0, "is_polar": false, "nearest_neighbours_Å": {"H–C": 1.08, "C–O": 1.14, "C–C": 1.39, "P–O": 1.49, "Fe–C": 1.76, "C–S": 1.81}, "neighbours": {"Fe1 and Fe2": "3 C at 1.76 to 1.77 Å, 2 S at 2.26 Å and 1 Fe at 2.51 Å", "H1, H2, H3, H4, H5, H6, H7, H8 and H9": "1 C at 1.08 to 1.10 Å", "C1, C3, C4, C5, C6 and C10": "1 O at 1.14 to 1.15 Å and 1 Fe at 1.76 to 1.77 Å (O–C–Fe 175 to 179°)", "C2 and C14": "2 H at 1.09 to 1.10 Å (109° apart), 1 P at 1.80 to 1.81 Å and 1 S at 1.81 to 1.82 Å (P–C–S 118 to 119°)", "C7, C9, C11, C12 and C13": "1 H at 1.08 to 1.09 Å and 2 C at 1.39 to 1.40 Å (C–C–C 120°)", "C8": "2 C at 1.40 Å (120° apart) and 1 P at 1.80 Å", "P": "1 O at 1.49 Å and 3 C (2 at 1.80 and 1 at 1.81 Å)", "O1, O2, O3, O4, O6 and O7": "1 C at 1.14 to 1.15 Å", "O5": "1 P at 1.49 Å", "S1 and S2": "1 C at 1.81 to 1.82 Å and 2 Fe at 2.26 Å"}, "lowest_mixture_of_other_formulas": [{"formula": "C", "share_of_atoms": 0.379}, {"formula": "FePO4·2H2O", "space_group": "Pbca", "share_of_atoms": 0.343, "formation_energy_eV_per_atom": -1.629, "structure_is_from": "the Materials Project"}, {"formula": "CH4", "space_group": "I-43m", "share_of_atoms": 0.107, "formation_energy_eV_per_atom": -0.258, "structure_is_from": "the Materials Project"}, {"formula": "FeS2", "space_group": "Pnnm", "share_of_atoms": 0.086, "formation_energy_eV_per_atom": -0.57, "structure_is_from": "the Materials Project"}, {"formula": "H2O", "space_group": "R-3", "share_of_atoms": 0.086, "formation_energy_eV_per_atom": -1.067, "structure_is_from": "the Materials Project"}], "energy_above_that_mixture_meV_per_atom": 326}, "measured": ["Measured at 133 K: a = 7.320 Å, b = 9.239 Å, c = 13.561 Å, α = 101.28°, β = 90.19° and γ = 93.73° (Almazahreh et al., Organometallics, 2013; COD 4081240). The relaxed volume is 4.9% smaller. In the measured cell, the relaxed fractional coordinates put every atom within 0.23 Å of its measured place."], "notes_on_the_results": {"notes": ["DFT reaches this structure both by itself and after a learned potential has taken the relaxation's first steps. No distortion of lower symmetry was looked for, except any that an order of spins or orbitals brings, so the crystal may be unstable against one.", "The strongest bonds, judged by their lengths, form separate Fe₂H₉C₁₄PO₇S₂ groups, and the shortest contact between those is H–O at 2.12 Å. Between atoms other than H it is O–O at 2.84 Å.", "The formation energy is relative to ferromagnetic bcc Fe, H₂ molecules, graphite, black P (measured enthalpies usually start from red P or else from white P, which lies higher), O₂ molecules and orthorhombic S₈.", "The FeS₂ in the mixture lies 7 meV per atom below its usual form, which is in space group Pa-3 (COD 7700358).", "No moments survive from a start with parallel spins.", "The band gap is indirect, from the zone-boundary point k = (0.5, −0.5, 0.5) to Γ. The least direct gap lies at the zone-boundary point k = (0, 0.5, 0). Here k is in the reciprocal axes of the conventional cell."]}, "run_times": {"relaxation_and_ground_state": ["The learned potential PET-OMat, first guess at the structure, which DFT may not use (70 atoms): 32 s on 4 vCPUs (AMD EPYC).", "r²SCAN+rVV10 single point, 2 runs (70 atoms, 12 k-points, spin-polarised): 19 to 41 s each on 16 vCPUs.", "r²SCAN+rVV10 relaxation, 4 runs (70 atoms): from 9 s (12 k-points, 2 steps) to 54 s (12 k-points, 14 steps) on 16 vCPUs, summing to 2.4 min.", "r²SCAN+rVV10 single point with band energies, 2 runs (70 atoms, 12 k-points): 18 s (bands at 36 k-points) and 41 s (bands at 83 k-points) on 16 vCPUs.", "Together these used 73 vCPU-minutes."]}}